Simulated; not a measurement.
{"formula": "CaSe", "space_group": "P6_3/mmc", "property": "refractive index and optical absorption", "method": {"name": "r²SCAN+rVV10 by independent particles, moved to HSE06's gap, without excitons, local fields, phonons or spin–orbit coupling", "program": "dft", "known_error": "In our tests on 54 crystals with direct gaps over 1.2 eV, it missed the refractive index measured below the gap by 3% on average, while Abbe numbers were about a quarter too high, and absorption near the edge was often only half the measured."}, "notes": ["The onsets share the error of HSE06's gap. In our tests on 150 semiconductors to which it gave 1 to 4 eV, HSE06 missed the measured gap by 0.3 eV on average, and was up to about 1 eV too narrow in ionic ones.", "The remaining notes are on the crystal's structure and ground state.", "The gap in r²SCAN+rVV10 is typically 20 to 30% too narrow, by our tests."], "caution": "Some of these results are doubtful; see the notes after them.", "values": {"refractive_index_at_long_wavelengths": 2.23, "electronic_permittivity": 4.95, "refractive_index_at_589_nm": 2.33, "refractive_index_at_589_nm_by_polarisation": {"across c": 2.32, "along c": 2.35}, "birefringence_at_long_wavelengths": 0.034, "birefringence_at_589_nm": 0.034, "abbe_number": 17, "onset_of_direct_absorption_at_1_per_μm_eV": 3.86, "onset_above_band_gap_eV": 0.69, "onset_of_direct_absorption_at_10_per_μm_eV": 4.16, "direct_absorption_at_589_nm_per_μm": 0, "efficiency_of_an_ideal_solar_cell_0.5_μm_thick_by_direct_absorption_percent": 0.4}, "measured": ["Measured on CaSe (rock-salt, Fm-3m): electronic permittivity 5.1.", "Measured on CaSe (Fm-3m): refractive index 2.245 (at 656 nm).", "Measured on CaSe (B1, Fm-3m): refractive index 2.274 (at 589 nm).", "Measured on CaSe (Fm-3m): refractive index 2.292 (at 555 nm)."], "structure": {"cell": {"a": 4.111, "c": 7.138}, "sites": [["Ca", "2a", 0, 0, 0], ["Se", "2c", "1/3", "2/3", 0.25]], "relaxed_in": "r²SCAN+rVV10", "starting_structure": "a calculated one from the Alexandria database"}, "ground_state": {"method": "r²SCAN+rVV10", "program": "dft", "energy_above_hull_meV_per_atom": 79, "magnetic_order": "none"}, "notes_on_the_results": {"notes": ["Every transition is moved up by 0.62 eV, which makes the least direct gap 3.50 eV, as in HSE06. The band gap in HSE06 is 3.18 eV, and without phonons nothing is absorbed between the two.", "The transition across r²SCAN+rVV10's least direct gap, at Γ, is weak: its Kane energy 2|p|²/m is 0.30 eV, as a mean over polarisations (0.46 across c and 0.00 along c). That is summed over the 2 transitions within about 0.03 eV of the lowest. The first transition at that point whose mean Kane energy is 1 eV or more lies 0.38 eV higher.", "Direct absorption that is under 1 per μm, but can still matter in a thick piece, begins at the least direct gap of 3.50 eV.", "The polarisations' onsets lie close together: their spread, from where one reaches 1 per μm to where all do, is 0.01 eV.", "Up to 10 eV, the mean ε₂, smoothed by 0.1 eV, has peaks of 9.1 at 5.9 eV and 8.7 at 7.2 eV.", "Sunlight (AM1.5G) offers 1.1 mA/cm² above the band gap of 3.18 eV, of which a film 500 nm thick on a mirror, with no reflection at its front, absorbs 0.1 by direct transitions. With only the radiative loss of a perfect absorber with that gap, a film's efficiency would be 0.4%. With so indirect a gap a real film also absorbs with a phonon's help, as silicon does, and could be far more efficient.", "Spin–orbit coupling, which is left out, narrows the least direct gap by 0.15 eV, and may move the onsets by as much.", "The remaining notes are on the crystal's structure and ground state.", "The crystal lies 79 meV per atom above another structure of this formula, a measured one (COD 9008607) in space group Fm-3m."]}, "run_times": {"this_property": ["HSE06 single point (4 atoms, 144 k-points): 9 s on 16 vCPUs (AMD EPYC).", "r²SCAN+rVV10 single point with independent-particle optics (4 atoms, 196 k-points, 56 bands, k·p interpolation between the k-points): 22 s on 4 vCPUs (AMD EPYC).", "r²SCAN+rVV10 single point with independent-particle optics (4 atoms, 196 k-points, 1 k-point for the optics, 19 empty bands): 7 s on 4 vCPUs (AMD EPYC).", "Together these used 4.3 vCPU-minutes."]}}